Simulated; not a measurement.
{"formula": "KNaLaNbO5", "space_group": "P4/nmm", "property": "point defect", "of": {"defect": "Nb vacancy"}, "method": {"name": "r²SCAN supercell at one k-point, searched from several starting structures in PBEsol, corrected for its size, and set against HSE06's band edges", "program": "VASP 6.6.1, with our DFT code for the band edges and the permittivity, and pydefect 0.10.1 for the correction"}, "notes": ["Charges from +3 to −5 were calculated, in a supercell of 72 atoms whose images lie 11.6 Å apart. There, at one mean-value k-point, away from Γ, VASP relaxed 69 defect structures with PBEsol, and then, with r²SCAN, the best at each charge that the defect held. A relaxation stops, often at its first step in the second functional, once it is predicted to gain under 4 meV more in the first or 8 meV in the second, and that gain is counted. One that runs out of steps may have up to 50 meV left. The size correction (after Kumagai and Oba) uses a static permittivity of 13.7 to 13.9 by axis.", "Only the nearest neighbours are listed, so longer bonds may be left out.", "The remaining notes are on the crystal's structure and ground state.", "In a wide-gap oxide of Ti, V, Nb, Ta, Mo or W, the gap in r²SCAN is typically 0 to 15% below the measured edge of absorption, by our tests."], "caution": "Some of these results are doubtful; see the notes after them.", "values": {"stable_charges": null, "transition_levels": null}, "structure": {"origin_choice": 2, "cell": {"a": 5.796, "c": 8.271}, "sites": [["K", "2a", 0.75, 0.25, 0], ["Na", "2c", 0.25, 0.25, 0.2413], ["La", "2b", 0.75, 0.25, 0.5], ["Nb", "2c", 0.25, 0.25, 0.747], ["O", "2c", 0.25, 0.25, 0.9686], ["O", "8j", 0.0216, 0.0216, 0.6762]], "relaxed_in": "r²SCAN", "starting_structure": "a measured one from the Crystallography Open Database"}, "ground_state": {"method": "r²SCAN", "program": "our DFT code", "energy_above_hull_meV_per_atom": 0, "magnetic_order": "none"}, "notes_on_the_results": {"notes": ["The band edges are HSE06's, by our DFT code, 5.1 eV apart. Aligned by the mean electrostatic potential, HSE06's valence-band top lies 0.71 eV below r²SCAN's, and its conduction-band bottom 0.31 eV above r²SCAN's, whose gap is 4.05 eV with the supercell's settings. Unless it is said below, a deep level stays put while those edges move, so its depth changes by that edge's shift.", "The defect's levels aren't settled, since at a charge of +3, +1 and −1 a run didn't finish or didn't settle.", "The study goes on without counting those runs of the defect, so none of the numbers below is settled. As the Fermi level rises through the gap, the defect's charge goes from +3 to +2, then 0, then −1, then −2, then −4, then −5. (+3/+2) lies 0.66 eV above the valence-band top and 4.41 eV below the conduction-band bottom. (+2/0) lies 1.81 eV above the valence-band top and 3.26 eV below the conduction-band bottom. It takes more than one electron at once (negative U), and there the charge +1 lies 0.19 eV higher. (0/−1) lies 2.07 eV above the valence-band top and 3.00 eV below the conduction-band bottom. (−1/−2) lies 2.46 eV above the valence-band top and 2.60 eV below the conduction-band bottom. (−2/−4) lies 3.13 eV above the valence-band top and 1.94 eV below the conduction-band bottom. It takes more than one electron at once (negative U), and there the charge −3 lies 0.14 eV higher. (−4/−5) lies 4.04 eV above the valence-band top and 1.03 eV below the conduction-band bottom.", "At a charge of −5, its 5 nearest O (at first 1.83 to 1.96 Å away) move about 0.4 Å outwards. At a charge of −4, with one unpaired electron and 92% of the atoms' spin on one O, its 5 nearest O (at first 1.83 to 1.96 Å away) move about 0.35 Å outwards. At a charge of −2, with one unpaired electron and 94% of the atoms' spin on two O, one O atom nearby moves 1.5 Å, and then has 1 O at 1.36 Å. At a charge of −1, one O atom nearby moves 2.5 Å, into the empty site, and then has 2 O at 1.49 Å. At a charge of 0, with one unpaired electron and 74% of the atoms' spin on three O, one O atom nearby moves 1.6 Å, and then has 2 O at 1.39 Å.", "Formation energy, not settled: 3.65 eV with the Fermi level in mid-gap (−0.09 eV at the valence-band top and −6.32 eV at the conduction-band bottom), under the conditions of growth that favour the defect most, with a chemical potential, counted from the element at 0 K, of −9.86 eV for Nb, in equilibrium with O₂ gas at 1000 K and 1 bar, solid Na₃NbO₄ from the Materials Project and solid KLaO₂ from the Materials Project. Under the conditions that favour it least, it costs 9.86 eV more. Where the energy is below zero, the defect would form until it had moved the Fermi level.", "At a charge of −1 the defect can capture an electron from the conduction-band bottom, which frees 2.60 eV. Its luminescence isn't settled, since its levels aren't, so these numbers are only for information. The atoms then rearrange, by 13.4 amu^½ Å in mass-weighted distance, and give 2.97 eV to phonons, which is more than that, so it gives off no light. Of that relaxation, 0.22 eV is the correction for the cell's size, mostly for the ions' polarisation beyond it. The motion and its forces are only those within the cell. An atom moves by 1.5 Å or more, so that distance is too long if a like site lies nearer. By the forces that set off that motion, the phonons' mean energy is 11 meV, and so the Huang–Rhys factor is 271. The two states' parabolas cross 0.01 eV up, which is the classical barrier to capture without light. Any error in HSE06's gap passes into these energies.", "At a charge of +3, +1 and −1 at least one starting structure didn't settle, or rearranged the whole cell, and is left out. At a charge of −3 or above, the vacancy's holes can bond the anions around it in many ways. So further starting structures brought those anions together, or moved one towards the empty site. The most promising new structures, if any, were also relaxed in r²SCAN, and count where it finds them clearly lower. A still lower one isn't ruled out. Much of the conduction-band bottom lies on La, whose 4f levels r²SCAN misplaces, so the defect's levels are less sure than usual. At a charge of −5 the correction for the cell's size is 4.8 eV. It takes the charge as a point, and hasn't been tested here at so high a charge, so what rests on that state is less sure than usual."], "on_the_method": {"known_error": "This sort of defect wasn't checked systematically, but donors' levels deeper than 0.1 eV were 0.4 eV from measured ones on average, and anion vacancies' 0.6 eV; formation energies were 0.5 eV off for Schottky and Frenkel pairs, nearly all in halides, and a like calculation of neutral oxygen vacancies was 0.8 eV off."}}, "run_times": {"this_property": ["Our DFT code, r²SCAN single point (18 atoms, 36 k-points): 7 s on 4 vCPUs (Intel Xeon 6975P-C).", "Our DFT code, HSE06 single point (18 atoms, 32 k-points): 42 s on 16 vCPUs (AMD EPYC).", "Our DFT code, r²SCAN single point with band energies (18 atoms, 64 k-points, bands at 4 k-points): 12 s on 4 vCPUs (AMD EPYC).", "Our DFT code, r²SCAN DFPT Γ-point phonons, permittivity and Born charges with their ground state (18 atoms, 36 k-points, further k-points of its own for the field's response): 37 s on 16 vCPUs (AMD EPYC).", "pydefect, finite-size charge corrections, 76 runs: 2 to 4 s each on 4 vCPUs, summing to 3.1 min.", "Its runs, timed or not, include those on the perfect crystal, and any on an element, but not those behind its hull of competing phases."]}}